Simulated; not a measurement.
{"formula": "Pt12AgIn3", "space_group": "P4/mmm", "property": "orbital make-up of the electronic states", "method": {"name": "r²SCAN, with Löwdin's projections of the states", "program": "our DFT code", "known_error": "In our tests on 61 crystals, our DFT code and VASP agreed within 0.05 eV on a centre and 1 point on a share nine times in ten, but another choice of orbitals often changes a share by 10 to 60% of itself, and typically moves a centre by 0.1 eV, or by 0.3 for an early metal's d and 0.7 for a metal's p."}, "notes": ["Our DFT code projects the states on free atoms' orbitals, made orthogonal by Löwdin's method, and our own script averages over energy, so counts and shares are approximate.", "A shell's centre is the mean energy of the middle 80% of its filled states, over all its element's atoms, and its marks are the means around their 10% and 90% points. Its count includes its share of the bonds, so a formally empty shell has one too.", "Energies are from the Fermi level, and states are counted down to −12 eV, or −17 for In 5s and In 5p. A shell may have gaps between its marks, so its centre is a mean and needn't be a level. Weight in a distant band can pull a mark far out, and the centre too.", "Densities of states are of both spins, and are converged to about 5%, except beside narrow peaks and in dips. Those at the Fermi level are averaged over about 0.1 eV, so beside a steep edge they take in its tail.", "The rest of the states lies in shells that aren't named, such as most elements' outer s, or in no orbital, as between the atoms. Most metals' empty p shells aren't projected on, so their neighbours' counts and shares take in part of that weight.", "These states are calculated without spin–orbit coupling, which would split In 5p and Pt 5d."], "structure": {"cell": {"a": 4.013, "c": 15.941}, "sites": [["Pt", "1a", 0, 0, 0], ["Pt", "1b", 0, 0, 0.5], ["Pt", "2g", 0, 0, 0.2487], ["Pt", "4i", 0, 0.5, 0.1238], ["Pt", "4i", 0, 0.5, 0.374], ["Ag", "1c", 0.5, 0.5, 0], ["In", "1d", 0.5, 0.5, 0.5], ["In", "2h", 0.5, 0.5, 0.248]], "relaxed_in": "r²SCAN", "starting_structure": "a calculated one from the Alexandria database"}, "values": {"filled_shells": {"Pt 5d": {"electrons_per_atom": 9.0, "centre_eV": -3.12, "lower_mark_eV": -5.5, "upper_mark_eV": -0.9}, "Ag 4d": {"electrons_per_atom": 9.8, "centre_eV": -4.46, "lower_mark_eV": -6.0, "upper_mark_eV": -1.9}, "In 5s": {"electrons_per_atom": 1.1, "centre_eV": -6.67, "lower_mark_eV": -9.2, "upper_mark_eV": -0.7}, "In 5p": {"electrons_per_atom": 2.1, "centre_eV": -4.79, "lower_mark_eV": -7.7, "upper_mark_eV": -1.7}}, "states_at_the_fermi_level_per_eV_per_atom": 0.94, "mean_states_per_eV_per_atom_in_ranges_from_the_fermi_level": {"−1.5 to 0 eV": 1.05, "−0.3 to 0 eV": 0.83, "0 to 0.3 eV": 0.75, "0 to 1.5 eV": 0.31}, "shares_at_the_fermi_level_percent": {"Pt 5d": 81, "In 5s": 4, "In 5p": 2, "Ag 4d": 2, "the rest": 11}, "states_at_the_fermi_level_per_eV_per_atom_of_its_element": {"Pt 5d": 1.01, "Ag 4d": 0.27, "In 5s": 0.2, "In 5p": 0.12}}, "ground_state": {"method": "r²SCAN", "program": "our DFT code", "energy_above_hull_meV_per_atom": 22, "magnetic_order": "none"}, "notes_on_the_results": {"notes": ["Within 1.5 eV of the Fermi level the density of states, per eV and atom and averaged over about 0.1 eV, is highest (1.71) at −1.45 eV. Within 1.5 eV of the Fermi level it is lowest (0.098) at +1.15 eV."]}, "run_times": {"this_property": ["Our DFT code, r²SCAN single point with density of states (16 atoms, 243 k-points, 1,280-point k-mesh for the density of states): 27 s on 16 vCPUs (AMD EPYC)."]}}